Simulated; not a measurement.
{"formula": "Ti4InBi", "space_group": "Cmmm", "property": "magnetocrystalline anisotropy and orbital moments", "method": {"name": "r²SCAN with spin–orbit coupling, in the projected form, by second variation, summed by tetrahedra", "program": "dft", "known_error": "On 20 ferromagnetic metals in our tests, given their measured structures and orders, it had the measured easy direction for 16 and the anisotropy constant within a factor of two for 10, but another order can reverse its sign. r²SCAN has no unique form for spins that can tilt. On 60 random magnets with small cells, in the DFT code but with smearing, older PAW data and coarser k-meshes, the spin–orbit part in its multicollinear form, which we trust less, differed from the projected form's by a median of 21%, and had the other sign for 6. In the projected form, second variation came within 10% of self-consistent runs for 56 of the 58 of those that had both."}, "notes": ["In the calculated order, spins are parallel out to 2.83 Å, and opposed in all of the Ti1–Ti1 pairs at 2.85 Å and in all of the Ti2–Ti2 pairs at 2.89 Å. An element's sites are numbered as they come in the structure. The real crystal's pattern can be another.", "With so heavy an element, second variation can be a third off a self-consistent result.", "The anisotropy is for 0 K, and includes the dipolar energy. We haven't tested the orbital moments against measurements."], "caution": "The crystal's structure or ground state is in some doubt; see the notes after the results.", "values": {"anisotropy_constant_MJ_per_m3": 0.083, "anisotropy_energy_meV_per_magnetic_atom": 0.015, "easy_axis": "b", "direction_is_clear_of_the_k_point_error": false, "orbital_moments_μB": {"spins along b": {"Ti1": -0.012, "Ti2": -0.011}, "spins along a": {"Ti1": -0.019, "Ti2": -0.023}}}, "structure": {"cell": {"a": 4.989, "b": 9.339, "c": 4.883}, "sites": [["Ti", "4i", 0, 0.3244, 0], ["Ti", "4j", 0, 0.1719, 0.5], ["In", "2a", 0, 0, 0], ["Bi", "2c", 0.5, 0, 0.5]], "relaxed_in": "r²SCAN", "starting_structure": "a calculated one from the Open Quantum Materials Database"}, "ground_state": {"method": "r²SCAN", "program": "dft", "energy_above_hull_meV_per_atom": 57, "magnetic_order": "antiferromagnetic", "kind_of_order_is_decided_in_this_method": false}, "notes_on_the_results": {"notes": ["Spin–orbit coupling is added to the collinear state by second variation. In r²SCAN the spin moments within atomic spheres are Ti1 ±0.67, Ti2 ±0.67 μB.", "The easiest direction comes out as b. Spins along a cost 0.0147 meV per magnetic atom more, and along c, the hardest, 0.0151. The barrier between the first two is K = 0.083 MJ/m³, to within about 0.052 from the k-points and how they are summed. K is too near its error, so which direction is easier isn't settled.", "In meV per magnetic atom, the energy along a less that along b is made of +0.0112 from spin–orbit coupling in second variation with smearing, −0.0010 from removing the smearing and +0.0046 from the dipolar fields between the atoms (without a sample's shape). Half the change in each element's spin–orbit energy is Ti −0.0156, In −0.0041, Bi +0.0294. That splits what two elements cause together equally between them, and would add up to the first part if second order were exact.", "Orbital moments are means over a site's atoms, projected on orthogonalised (Löwdin) atomic orbitals, in second variation, and positive where parallel to the atom's spin.", "The dipolar part is summed over the spin density of the run without spin–orbit coupling. It leaves out each atom's field on itself, taking an atom to be all the points that lie nearest to it.", "In its projected form, r²SCAN sees the spin density only along the direction that is being tested, so a tilt of the spins away from that direction has no exchange field.", "The finest k-mesh has 10,368 points. The directions' energies are summed on it by tetrahedra, which have no smearing but converge more slowly with the k-mesh. The density, the spin and orbital moments and the elements' shares have a Gaussian smearing of 0.1 eV. The PAW data and the cutoff, of 396 eV, are the defaults of the DFT code.", "The remaining notes are on the crystal's structure and ground state.", "The magnetic order is undecided, since the lowest states are too close to rank with confidence. DFT often gives a metal weak moments that the real one lacks, so this one's may not be real."]}, "run_times": {"this_property": ["r²SCAN single point (6 atoms, 384 k-points, spin-polarised): 18 s on 4 vCPUs (Intel Xeon).", "NumPy and SciPy, dipolar sum over the spin density: 2 s on 4 vCPUs (Intel Xeon).", "r²SCAN single point with force-theorem magnetic anisotropy, continued from the converged state, 2 runs (6 atoms, 384 k-points, spin-polarised): 2.4 min (3,072-point k-mesh for the non-self-consistent bands) and 6.2 min (10,368-point k-mesh for the non-self-consistent bands) on 4 vCPUs (Intel Xeon).", "Together these used 35 vCPU-minutes."]}}